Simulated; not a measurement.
{"formula": "C20H17GeN", "space_group": "P-1", "property": "refractive index and optical absorption", "method": {"name": "r²SCAN+rVV10 by independent particles, moved to HSE06's gap, without excitons, local fields, phonons or spin–orbit coupling", "program": "dft", "known_error": "In our tests on three crystals of molecules or rare-gas atoms the refractive index was 6 to 9% too high, partly because their relaxed cells are denser than the measured ones."}, "notes": ["Local fields, which are strong in a molecule or a molecular ion, would lower the index most along its bonds, and can halve the birefringence.", "The onsets rest on HSE06's gap, which is too narrow in such crystals, and leave out excitons, which lower a real edge and so take back much of that error, or reverse it. In our two tests, that gap lay 0.3 and 0.4 eV above the measured edge of absorption.", "Coordinates of k are in the reciprocal axes of the conventional cell.", "The remaining notes are on the crystal's structure and ground state.", "In a crystal of molecules, the gap in r²SCAN+rVV10 was typically 35 to 45% narrower than by G₀W₀ in our tests."], "values": {"refractive_index_at_long_wavelengths": 1.79, "electronic_permittivity": 3.22, "refractive_index_at_589_nm": 1.84, "refractive_index_at_589_nm_by_polarisation": {"at 33° from c": 1.72, "at 45° from b": 1.87, "at 46° from b": 1.92}, "birefringence_at_long_wavelengths": 0.189, "birefringence_at_589_nm": 0.208, "abbe_number": 25, "onset_of_direct_absorption_at_1_per_μm_eV": 4.99, "onset_above_band_gap_eV": 0.05, "onset_of_direct_absorption_at_10_per_μm_eV": 5.36, "direct_absorption_at_589_nm_per_μm": 0, "efficiency_of_an_ideal_solar_cell_0.5_μm_thick_by_direct_absorption_percent": 0.0}, "structure": {"cell": {"a": 9.23, "b": 9.326, "c": 9.578, "alpha": 92.33, "beta": 108.05, "gamma": 98.17}, "sites": [["N", "2i", 0.1736, 0.1293, 0.0141], ["H", "2i", 0.0262, 0.8, 0.5434], ["H", "2i", 0.0653, 0.0675, 0.676], ["H", "2i", 0.0782, 0.8588, 0.8704], ["H", "2i", 0.0874, 0.6725, 0.1266], ["H", "2i", 0.1336, 0.4233, 0.7514], ["H", "2i", 0.167, 0.9364, 0.179], ["H", "2i", 0.2485, 0.4666, 0.0932], ["H", "2i", 0.3095, 0.6152, 0.5825], ["H", "2i", 0.3224, 0.0419, 0.4332], ["H", "2i", 0.3426, 0.0959, 0.8144], ["H", "2i", 0.3562, 0.921, 0.9909], ["H", "2i", 0.3783, 0.3906, 0.2371], ["H", "2i", 0.3929, 0.8805, 0.6336], ["H", "2i", 0.4136, 0.4888, 0.8691], ["H", "2i", 0.4435, 0.3915, 0.5143], ["H", "2i", 0.4667, 0.7413, 0.2674], ["H", "2i", 0.4722, 0.2617, 0.0114], ["Ge", "2i", 0.135, 0.4163, 0.3009], ["C", "2i", 0.0846, 0.6358, 0.8013], ["C", "2i", 0.0964, 0.2136, 0.5162], ["C", "2i", 0.1498, 0.7763, 0.8685], ["C", "2i", 0.1477, 0.1385, 0.6401], ["C", "2i", 0.1543, 0.7167, 0.2385], ["C", "2i", 0.1813, 0.5328, 0.803], ["C", "2i", 0.1937, 0.6243, 0.3508], ["C", "2i", 0.1995, 0.8665, 0.2675], ["C", "2i", 0.2018, 0.3065, 0.4699], ["C", "2i", 0.212, 0.2412, 0.0826], ["C", "2i", 0.2576, 0.3797, 0.1673], ["C", "2i", 0.2794, 0.6848, 0.4934], ["C", "2i", 0.2861, 0.9253, 0.4097], ["C", "2i", 0.3044, 0.1555, 0.7185], ["C", "2i", 0.3085, 0.8125, 0.9365], ["C", "2i", 0.326, 0.8346, 0.5226], ["C", "2i", 0.3403, 0.5699, 0.8697], ["C", "2i", 0.359, 0.3219, 0.5494], ["C", "2i", 0.4041, 0.7097, 0.9363], ["C", "2i", 0.4107, 0.2469, 0.6731]], "relaxed_in": "r²SCAN+rVV10", "starting_structure": "a measured one from the Crystallography Open Database"}, "ground_state": {"method": "r²SCAN+rVV10", "program": "dft", "energy_above_hull_meV_per_atom": 196, "magnetic_order": "none"}, "notes_on_the_results": {"notes": ["Every transition is moved up by 0.76 eV, which makes the least direct gap 4.98 eV, as in HSE06. The band gap in HSE06 is 4.93 eV, and without phonons nothing is absorbed between the two.", "The transition across r²SCAN+rVV10's least direct gap, at the zone-boundary point k = (0, 0.5, −0.5), is weak: its Kane energy 2|p|²/m is 0.34 eV, as a mean over polarisations. The first transition at that point whose mean Kane energy is 1 eV or more lies 0.46 eV higher.", "Some polarisation reaches 1 per μm at 4.98 eV, and at 5.15 eV all of them do, a spread of 0.17 eV. The first polarisation lies at 43° from a and the last at 18° from c, 87° apart.", "Up to 12 eV, the mean ε₂, smoothed by 0.1 eV, has peaks of 8.7 at 6.0 eV, 1.7 at 8.2 eV and 1.9 at 8.9 eV."]}, "run_times": {"this_property": ["HSE06 single point with band energies (78 atoms, 8 k-points, bands at 4 k-points): 51 s on 32 vCPUs (Intel Xeon).", "r²SCAN+rVV10 single point with independent-particle optics (78 atoms, 3×3×3 k-mesh, 303 bands, k·p interpolation between the k-points): 51 s on 16 vCPUs (AMD EPYC).", "r²SCAN+rVV10 single point with independent-particle optics (78 atoms, 3×3×3 k-mesh, 1 k-point for the optics, 117 empty bands): 38 s on 16 vCPUs (AMD EPYC).", "Together these used 51 vCPU-minutes."]}}